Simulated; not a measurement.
{"formula": "Cs2PaPu2Se6", "space_group": "C2/m", "property": "orbital make-up of the electronic states", "method": {"name": "r²SCAN+rVV10, with Löwdin's projections of the states", "program": "our DFT code", "known_error": "In our tests on 61 crystals, our DFT code and VASP agreed within 0.05 eV on a centre and 1 point on a share nine times in ten, but another choice of orbitals often changes a share by 10 to 60% of itself, and typically moves a centre by 0.1 eV, or by 0.3 for an early metal's d and 0.7 for a metal's p."}, "notes": ["Our DFT code projects the states on free atoms' orbitals, made orthogonal by Löwdin's method, and our own script averages over energy, so counts and shares are approximate.", "A shell's centre is the mean energy of the middle 80% of its filled states, over all its element's atoms, and its marks are the means around their 10% and 90% points. Its count includes its share of the bonds, so a formally empty shell has one too.", "Energies are from the valence-band top, and states are counted down to −12 eV, or −17 for Cs 5p, Pa 6d, Pu 6d and Se 4p. A shell may have gaps between its marks, so its centre is a mean and needn't be a level. Weight in a distant band can pull a mark far out, and the centre too.", "In reality the 5f states of Pa and Pu are much changed by spin–orbit coupling and by correlation, which are left out, so their figures are only a rough guide.", "The shares of the highest filled and the lowest empty state are means over any states that are degenerate with them. Those within 0.3 eV can differ, since a flatter band nearby can outweigh that state.", "The rest of the states lies in shells that aren't named, such as most elements' outer s, or in no orbital, as between the atoms. Most metals' empty p shells aren't projected on, so their neighbours' counts and shares take in part of that weight.", "The empty d shell of Cs isn't projected on, so the other atoms' shares take in part of that weight.", "The d shells of Pa and Pu are wide enough to take in part of the neighbours' states, so their weight in the filled states can be too high.", "These states are calculated without spin–orbit coupling, which would split Cs 5p and Se 4p.", "The remaining notes are on the crystal's structure and ground state.", "Few compounds of Pa have been made, so a missing competing phase is likelier than usual.", "A partly filled 5f shell has several states in r²SCAN, and a calculation can end in one that is up to 0.1 eV per atom above the lowest, with another gap and another ranking of the magnetic orders.", "The ground state's moments on protactinium and plutonium are the spins alone, without the orbital moments that spin–orbit coupling brings. The real moments on protactinium and plutonium, and their order, may be quite different, or they may vanish.", "r²SCAN puts the filled 5f levels of protactinium and plutonium too high and the empty ones too low, so the real gap may be much wider than r²SCAN's.", "r²SCAN+rVV10 can choose the wrong magnetic order, or give one to a crystal that really has none."], "caution": "The crystal's structure or ground state is in some doubt; see the notes after the results.", "values": {"filled_shells": {"Cs 5p": {"electrons_per_atom": 6.0, "centre_eV": -9.57, "lower_mark_eV": -9.9, "upper_mark_eV": -9.4}, "Pa 6d": {"electrons_per_atom": 2.4, "centre_eV": null, "lower_mark_eV": null, "upper_mark_eV": -2.7}, "Pa 5f": {"electrons_per_atom": 1.8, "centre_eV": -1.03, "lower_mark_eV": -2.9, "upper_mark_eV": 0.0}, "Pu 6d": {"electrons_per_atom": 2.0, "centre_eV": null, "lower_mark_eV": null, "upper_mark_eV": -2.6}, "Pu 5f": {"electrons_per_atom": 5.3, "centre_eV": -1.27, "lower_mark_eV": -2.5, "upper_mark_eV": -0.7}, "Se 4p": {"electrons_per_atom": 4.6, "centre_eV": -3.0, "lower_mark_eV": -4.1, "upper_mark_eV": -2.1}}, "shares_within_0.3_eV_of_the_valence_band_top_percent": {"Pa 5f": 93, "Pu 5f": 5, "Pu 6d": 1, "Se 4p": 1, "the rest": 1}, "shares_within_0.3_eV_of_the_conduction_band_bottom_percent": {"Pu 5f": 85, "Se 4p": 6, "Pa 5f": 5, "Pa 6d": 1, "Pu 6d": 1, "the rest": 2}, "shares_of_the_highest_filled_state_percent": {"Pa 5f": 96, "Pu 5f": 3, "Se 4p": 1}, "shares_of_the_lowest_empty_state_percent": {"Pu 5f": 93, "Pa 6d": 4, "Se 4p": 2, "Pu 6d": 1, "the rest": 1}}, "structure": {"cell": {"a": 7.412, "b": 12.733, "c": 8.799, "beta": 106.48}, "sites": [["Cs", "4g", 0, 0.1688, 0], ["Pa", "2c", 0, 0, 0.5], ["Pu", "4h", 0, 0.3337, 0.5], ["Se", "4i", 0.2632, 0, 0.3154], ["Se", "8j", 0.2259, 0.1634, 0.6851]], "relaxed_in": "r²SCAN+rVV10", "starting_structure": "a calculated one from the Alexandria database"}, "ground_state": {"method": "r²SCAN+rVV10", "program": "our DFT code", "energy_above_hull_meV_per_atom": 10, "magnetic_order": "antiferromagnetic"}, "notes_on_the_results": {"notes": ["Part of Pa 6d lies far down, among the s bands, which pull its lower mark down to −13.1 eV, and can pull its centre too, which comes out at −4.62 eV, so neither is given as a value.", "Part of Pu 6d lies far down, among the s bands, which pull its lower mark down to −13.1 eV, and can pull its centre too, which comes out at −4.85 eV, so neither is given as a value.", "The highest energy at which Cs 5p holds most of the states is −9.37 eV, and the next band begins 4.65 eV above that.", "The remaining notes are on the crystal's structure and ground state.", "The ground state's band edges weren't searched for again with spin–orbit coupling, so its gap with that may be too wide."]}, "run_times": {"this_property": ["Our DFT code, r²SCAN+rVV10 single point with density of states (22 atoms, 36 k-points, 288-point k-mesh for the density of states, spin-polarised): 7.8 min on 16 vCPUs (Intel Xeon)."]}}